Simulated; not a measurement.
{"formula": "SrMg8Ga4", "space_group": "I4/mmm", "property": "relaxed structure and formation energy", "method": {"name": "r²SCAN", "program": "dft", "known_error": "On alloys and other crystals with few anions or none in our tests, it missed measured formation enthalpies by 0.05 eV per atom and volumes by 1.5% on average. Its competing phases and elements may have used any of our builds. Put on one zero, their energies agreed within 0.13 meV per atom in nine of ten, but about one magnetic run in fifty ended in another state."}, "notes": ["A learned potential took the relaxation's first steps, and DFT finished it. No distortion of lower symmetry was looked for, except any that an order of spins or orbitals brings, so the crystal may be unstable against one.", "The hull is built from a list of measured and predicted phases of these elements, in the same method. Most of those were relaxed by a learned potential and then loosely by DFT, which in a few left the potential's cell as it was.", "The states at the Fermi level are averaged over about 0.1 eV.", "A label such as Mg1 counts that element's sites, in the structure's order.", "The formation energy is relative to fcc Sr (ferromagnetic in r²SCAN, unlike the real metal; the moments lower that metal by about 8 meV per Sr atom), hcp Mg and α-Ga.", "Our list of phases has no other structure of this formula, so none was compared."], "values": {"formation_energy_eV_per_atom": -0.181, "energy_above_hull_meV_per_atom": 45, "cohesive_energy_eV_per_atom": 2.25, "band_gap_eV": 0.0, "states_at_fermi_level_per_eV_per_atom": 0.33, "unenhanced_sommerfeld_coefficient_mJ_per_K2_per_mol_of_atoms": 0.77, "density_g_per_cm3": 3.36, "volume_Å3_per_atom": 21.34, "magnetic_order": "none", "dimensions_of_bonding": 3, "is_polar": false, "nearest_neighbours_Å": {"Mg–Ga": 2.86, "Mg–Mg": 2.93, "Sr–Mg": 3.45}, "neighbours": {"Sr": "12 Mg (4 at 3.45 and 8 at 3.58 Å) and 8 Ga at 3.76 Å", "Mg1": "9 Mg (5 at 2.93 to 3.15 and 4 at 3.54 Å), 4 Ga at 3.01 Å and 1 Sr at 3.45 Å", "Mg2": "4 Ga at 2.86 Å, 6 Mg (2 at 3.04, 2 at 3.13 and 2 at 3.15 Å) and 2 Sr at 3.58 Å [distorted icosahedron]", "Ga": "8 Mg (4 at 2.86 and 4 at 3.01 Å), 2 Ga at 2.87 Å and 2 Sr at 3.76 Å [icosahedron]"}, "lowest_mixture_of_other_formulas": [{"formula": "Mg5Ga2", "space_group": "Ibam", "share_of_atoms": 0.538, "formation_energy_eV_per_atom": -0.142, "structure_is_from": "the Materials Project"}, {"formula": "SrMg2Ga2", "space_group": "I4/mmm", "share_of_atoms": 0.385, "formation_energy_eV_per_atom": -0.39, "structure_is_from": "OQMD"}, {"formula": "Mg", "share_of_atoms": 0.077}], "energy_above_that_mixture_meV_per_atom": 45}, "structure": {"cell": {"a": 9.833, "c": 5.737}, "sites": [["Sr", "2a", 0, 0, 0], ["Mg", "8i", 0.3508, 0, 0], ["Mg", "8j", 0.2814, 0.5, 0], ["Ga", "8f", 0.25, 0.25, 0.25]], "relaxed_in": "r²SCAN", "before_relaxation": {"source": "a calculated one from the Alexandria database", "space_group": "I4/mmm", "cell": {"a": 10, "c": 5.681}, "sites": [["Sr", "2a", 0, 0, 0], ["Mg", "8i", 0.3519, 0, 0], ["Mg", "8j", 0.2835, 0.5, 0], ["Ga", "8f", 0.25, 0.25, 0.25]]}}, "notes_on_the_results": {"notes": ["The relaxed crystal is itself among the listed phases, one from Alexandria.", "No lower state came from starting with parallel or opposed spins."]}, "run_times": {"relaxation_and_ground_state": ["The learned potential PET-MAD, first guess at the structure, which DFT may not use (13 atoms): 13 s on 4 vCPUs (AMD EPYC).", "r²SCAN single point, 7 runs (13 atoms): from 8 s (108 k-points, light settings) to 17 s (108 k-points, spin-polarised, light settings) on 4 vCPUs (AMD EPYC), summing to 99 s.", "r²SCAN single point, 4 runs (spin-polarised, light settings): from 8 s (13 atoms, 108 k-points) to 26 s (26 atoms, 108 k-points) on 16 vCPUs (AMD EPYC), summing to 54 s.", "r²SCAN relaxation (13 atoms, 160 k-points, 5 steps): 8 s on 16 vCPUs (AMD EPYC).", "r²SCAN single point with band energies (13 atoms, 160 k-points, bands at 84 k-points): 9 s on 16 vCPUs (AMD EPYC).", "Together these used 26 vCPU-minutes."]}}